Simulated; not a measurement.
{"material": "VB₂ on ZnS(110)", "family": "metallic compounds on III–V and II–VI semiconductors", "design": {"semiconductor": "ZnS", "face": "(110)", "contact": "VB2"}, "name": "VB₂ on ZnS(110)", "semiconductor": "ZnS", "semiconductor_face": "(110)", "contact": "VB2", "contact_structure": "relaxed from COD 2107290", "contact_space_group": "P6/mmm", "spin": "none, so any magnetic order is left out", "terminating_element": null, "segregated_element": null, "method": "Periodic cells of alternating semiconductor and contact, each with two interfaces and its own orientation of the contact, which takes the strain. The learned potential PET-MAD chose each cell's endings and arrangement. Our DFT code then relaxed all but the semiconductor's middle in r²SCAN (PAW, 480 eV). A barrier joins r²SCAN's Fermi level to the bulk's HSE06 band edges through the electrostatic potential in that middle, with spin–orbit coupling in the valence edge. It and the interface energy are means of the cell's two interfaces. The interface energy is against the bulk semiconductor and the strained contact, whose strain energy is the learned potential's, at the chemical potentials given, and against the pure element for any added atoms. A relaxation has settled once its forces are under 0.12 eV/Å and the next step promises under 0.03 eV, or once they are under 0.35 eV/Å and two steps have gained under 0.03 eV.", "check_against_measurements": {"summary": "This method failed its comparison with measurements on such contacts. Against 47 published barriers of cleanly laid contacts on III–V crystals, nearly all pure metals and two on an antimony-covered face, it was 0.30 eV off (root mean square), and 0.19 eV too low on average. The difference between two contacts on one crystal was 0.22 eV off, which is worse than the 0.17 eV of predicting none, though the difference between two semiconductors under one metal did beat that. These compounds, the ordered alloys and interface energies are unchecked. So these values are this method's, and aren't known to be a real contact's.", "properties": {}}, "notes": ["every interface is clean and at 0 K; the search lets the outer 3 to 4 Å of each crystal mix, which for a reactive metal can take up most or all of the contact, as that may be only 11 Å thick", "the search is short and can miss the lowest arrangement, and the barriers have no image lowering or band bending", "the k-mesh is shifted to leave out the zone's centre, so states at a band's very edge aren't sampled; a negative barrier means that the Fermi level lies in the band, and its size is rough", "VASP supplied the band edges' small steps from the k-mesh to the true extrema, and the spin–orbit shift", "the comparison with measurements above has no II–VI crystal; in a separate one, electron barriers on ZnS, ZnTe and CdTe were nearly 0.4 eV too low"], "caution": "Some of these results are doubtful; see the notes after them.", "electron_barrier_eV": 1.52, "hole_barrier_eV": 1.84, "hse06_band_gap_eV": 3.36, "interface_energy_J_per_m2": 1.25, "values_are": "means over the cells", "cells_without_a_result": 0, "barrier_standard_error_eV": 0.1, "barrier_standard_error_is": "from the 0.14 eV by which such a contact's cells usually scatter", "chemical_potentials_against_the_elements_eV": {"Zn": -0.98, "S": -0.98, "V": -1.16, "B": -0.58}, "cells": [{"contact_face": "(0001)", "contact_strains_percent": [4.2, 2.1], "area_angstrom2": 82.1, "formula": "B80S64V50Zn56", "electron_barrier_eV": 1.59, "hole_barrier_eV": 1.76, "interface_energy_J_per_m2": 1.06, "rough_electron_barriers_at_the_semiconductors_upper_and_lower_faces_from_the_field_in_its_middle_eV": [1.53, 1.66], "k_mesh": [6, 2, 1], "largest_force_eV_per_angstrom": 0.057, "relaxation_settled": true, "thickest_mixed_layer_angstrom": 0.0, "contact_atoms": 130, "contact_atoms_over_3.6_angstrom_from_the_semiconductors": 70, "structure_from_the_learned_potential": {"lattice_angstrom": [[0.0, 5.388, 0.0], [-15.24, 0.0, 0.0], [6.623, -0.234, 42.857]], "species": ["V", "V", "V", "V", "V", "V", "V", "V", "V", "V", "B", "B", "B", "B", "B", "B", "B", "B", "B", "B", "B", "B", "B", "B", "B", "B", "B", "B", "B", "B", "V", "V", "V", "V", "V", "V", "V", "V", "V", "V", "S", "S", "S", "S", "S", "S", "Zn", "Zn", "Zn", "Zn", "Zn", "S", "S", "Zn", "S", "S", "S", "S", "S", "S", "Zn", "Zn", "Zn", "Zn", "Zn", "Zn", "Zn", "Zn", "S", "S", "S", "S", "S", "S", "S", "S", "Zn", "Zn", "Zn", "Zn", "S", "S", "S", "S", "Zn", "Zn", "Zn", "Zn", "S", "S", "S", "S", "Zn", "Zn", "Zn", "Zn", "S", "S", "S", "S", "Zn", "Zn", "Zn", "Zn", "S", "S", "S", "S", "Zn", "Zn", "Zn", "Zn", "S", "S", "S", "S", "Zn", "Zn", "Zn", "Zn", "S", "S", "S", "S", "Zn", "Zn", "Zn", "Zn", "S", "S", "S", "S", "Zn", "Zn", "Zn", "Zn", "Zn", "Zn", "Zn", "Zn", "S", "S", "S", "S", "S", "S", "S", "Zn", "S", "Zn", "Zn", "Zn", "Zn", "Zn", "S", "S", "S", "S", "S", "S", "V", "V", "V", "V", "V", "V", "V", "V", "V", "V", "B", "B", "B", "B", "B", "B", "B", "B", "B", "B", "B", "B", "B", "B", "B", "B", "B", "B", "B", "B", "V", "V", "V", "V", "V", "V", "V", "V", "V", "V", "B", "B", "B", "B", "B", "B", "B", "B", "B", "B", "B", "B", "B", "B", "B", "B", "B", "B", "B", "B", "V", "V", "V", "V", "V", "V", "V", "V", "V", "V", "B", "B", "B", "B", "B", "B", "B", "B", "B", "B", "B", "B", "B", "B", "B", "B", "B", "B", "B", "B"], "cartesian_positions_angstrom": [[-12.156, 3.699, -18.469], [-10.624, 0.999, -18.454], [-13.681, 1.003, -18.452], [-9.107, 3.699, -18.44], [-6.066, 3.701, -18.431], [-4.542, 1.007, -18.432], [-3.007, 3.703, -18.435], [-15.202, 3.698, -18.437], [-1.485, 1.007, -18.431], [-7.587, 1.001, -18.422], [-13.684, 2.802, -16.968], [-3.006, 5.508, -16.95], [-6.074, 1.899, -16.931], [-9.107, 1.893, -16.929], [-12.144, 1.896, -16.932], [-15.202, 5.497, -16.926], [-1.475, 2.807, -16.921], [-10.636, 2.791, -16.922], [-13.673, 4.6, -16.926], [-10.627, 4.592, -16.918], [-1.482, 4.598, -16.912], [-15.197, 1.898, -16.916], [-3.019, 1.913, -16.904], [-12.16, 5.497, -16.908], [-7.594, 2.801, -16.887], [-4.55, 4.602, -16.877], [-4.527, 2.814, -16.876], [-9.111, 5.487, -16.868], [-6.068, 5.491, -16.856], [-7.594, 4.596, -16.851], [-12.193, 3.668, -15.633], [-10.596, 1.007, -15.573], [-6.077, 3.6, -15.555], [-4.534, 1.015, -15.539], [-13.7, 1.051, -15.549], [-9.163, 3.616, -15.533], [-2.937, 3.778, -15.534], [-1.505, 1.026, -15.485], [-7.588, 1.087, -15.445], [-15.155, 3.703, -15.431], [-3.138, 5.497, -13.97], [-15.11, 5.545, -13.977], [-1.571, 2.8, -13.936], [-13.434, 2.753, -13.929], [-5.92, 1.984, -13.839], [-9.277, 1.905, -13.814], [-11.081, 4.756, -13.584], [-7.589, 4.608, -13.558], [-9.472, 2.705, -11.431], [-5.677, 2.689, -11.407], [-13.413, 2.907, -11.417], [-11.356, 4.057, -11.426], [-3.881, 4.018, -11.422], [-1.911, 2.914, -11.323], [-7.598, 4.038, -11.367], [-0.024, 4.139, -11.274], [-13.31, 1.398, -9.615], [-1.937, 1.352, -9.56], [-9.511, 1.354, -9.574], [-5.716, 1.321, -9.551], [-3.808, 5.325, -9.553], [-11.434, 5.441, -9.514], [-7.608, 5.417, -9.465], [-0.008, 5.442, -9.444], [-1.911, 2.696, -7.649], [-13.345, 2.711, -7.66], [-5.691, 2.69, -7.641], [-9.531, 2.708, -7.633], [-11.428, 4.06, -7.645], [-7.617, 4.03, -7.616], [-3.811, 4.048, -7.596], [-0.0, 4.054, -7.569], [-13.329, 1.364, -5.738], [-9.528, 1.351, -5.732], [-5.716, 1.352, -5.723], [-1.904, 1.36, -5.719], [-11.437, 0.003, -5.712], [-7.616, 0.003, -5.707], [-3.804, 0.007, -5.704], [0.0, 0.016, -5.688], [-11.43, 4.041, -3.81], [-7.62, 4.041, -3.81], [-3.81, 4.041, -3.81], [0.0, 4.041, -3.81], [-9.525, 2.694, -3.81], [-5.715, 2.694, -3.81], [-1.905, 2.694, -3.81], [-13.335, 2.694, -3.81], [-9.525, 1.347, -1.905], [-5.715, 1.347, -1.905], [-1.905, 1.347, -1.905], [-13.335, 1.347, -1.905], [-7.62, 0.0, -1.905], [-3.81, 0.0, -1.905], [0.0, 0.0, -1.905], [-11.43, 0.0, -1.905], [-7.62, 4.041, 0.0], [-3.81, 4.041, 0.0], [0.0, 4.041, 0.0], [-11.43, 4.041, 0.0], [-5.715, 2.694, 0.0], [-1.905, 2.694, 0.0], [-13.335, 2.694, 0.0], [-9.525, 2.694, 0.0], [-5.715, 1.347, 1.905], [-1.905, 1.347, 1.905], [-13.335, 1.347, 1.905], [-9.525, 1.347, 1.905], [-3.81, 0.0, 1.905], [0.0, 0.0, 1.905], [-11.43, 0.0, 1.905], [-7.62, 0.0, 1.905], [-3.81, 4.041, 3.81], [0.0, 4.041, 3.81], [-11.43, 4.041, 3.81], [-7.62, 4.041, 3.81], [-1.905, 2.694, 3.81], [-13.335, 2.694, 3.81], [-9.525, 2.694, 3.81], [-5.715, 2.694, 3.81], [-1.906, 1.344, 5.713], [-13.316, 1.359, 5.728], [-9.52, 1.359, 5.736], [-5.709, 1.347, 5.725], [0.012, 0.02, 5.684], [-11.416, 0.001, 5.709], [-7.617, 0.002, 5.713], [-3.81, -0.01, 5.716], [-15.231, 4.046, 7.561], [-7.609, 4.047, 7.616], [-3.803, 4.011, 7.617], [-11.405, 4.059, 7.63], [-13.321, 2.72, 7.636], [-1.886, 2.682, 7.626], [-9.498, 2.693, 7.666], [-5.722, 2.676, 7.651], [-11.411, 5.505, 9.451], [-15.196, 5.377, 9.462], [-3.802, 5.373, 9.494], [-7.607, 5.315, 9.578], [-1.896, 1.302, 9.532], [-5.701, 1.285, 9.551], [-13.32, 1.407, 9.58], [-9.485, 1.386, 9.625], [-15.224, 4.065, 11.31], [-3.812, 3.945, 11.376], [-11.422, 4.223, 11.388], [-1.833, 2.756, 11.318], [-7.516, 3.998, 11.443], [-13.324, 2.878, 11.403], [-9.491, 2.906, 11.419], [-5.742, 2.615, 11.43], [-11.52, 5.097, 13.519], [-3.918, 4.477, 13.563], [-5.671, 1.769, 13.835], [-2.404, 1.69, 13.866], [-13.294, 2.438, 13.879], [-10.057, 2.529, 13.91], [-8.535, 5.264, 13.972], [-0.886, 4.406, 14.026], [-4.03, 0.877, 15.465], [-11.667, 3.356, 15.49], [-10.056, 0.807, 15.528], [-2.417, 3.412, 15.532], [-8.672, 3.534, 15.534], [-7.065, 0.786, 15.531], [-1.042, 0.724, 15.552], [-14.676, 3.446, 15.555], [-5.503, 3.386, 15.55], [-13.117, 0.826, 15.564], [-4.007, 4.373, 16.86], [-5.537, 5.265, 16.858], [-7.071, 2.583, 16.865], [-7.049, 4.367, 16.864], [-11.629, 5.242, 16.877], [-13.159, 4.35, 16.884], [-14.686, 1.648, 16.887], [-14.668, 5.253, 16.887], [-2.493, 5.263, 16.899], [-10.115, 4.356, 16.904], [-4.012, 2.576, 16.905], [-8.578, 1.673, 16.905], [-11.634, 1.652, 16.915], [-0.955, 2.563, 16.92], [-10.116, 2.564, 16.938], [-2.495, 1.667, 16.941], [-5.532, 1.676, 16.934], [-13.152, 2.55, 16.955], [-8.588, 5.268, 16.952], [-0.966, 4.357, 16.965], [-4.013, 0.773, 18.429], [-11.634, 3.457, 18.441], [-7.055, 0.772, 18.434], [-10.108, 0.765, 18.442], [-5.531, 3.47, 18.433], [-8.587, 3.467, 18.439], [-2.487, 3.467, 18.444], [-13.152, 0.76, 18.448], [-0.967, 0.765, 18.448], [-14.674, 3.46, 18.451], [-11.633, 1.664, 19.929], [-10.108, 4.359, 19.925], [-14.679, 1.663, 19.928], [-13.156, 4.357, 19.93], [-2.487, 1.666, 19.925], [-0.963, 4.359, 19.934], [-5.534, 1.67, 19.917], [-4.012, 4.362, 19.915], [-8.582, 1.667, 19.92], [-7.057, 4.363, 19.913], [-11.632, 5.258, 19.926], [-10.108, 2.566, 19.926], [-14.678, 5.257, 19.93], [-13.155, 2.562, 19.933], [-2.487, 5.26, 19.924], [-0.962, 2.565, 19.93], [-5.534, 5.262, 19.914], [-4.012, 2.568, 19.919], [-8.582, 5.261, 19.924], [-7.057, 2.569, 19.912], [-13.156, 0.768, 21.438], [-11.631, 3.463, 21.432], [-0.962, 0.768, 21.438], [-14.678, 3.462, 21.436], [-4.009, 0.769, 21.418], [-2.485, 3.463, 21.428], [-7.057, 0.77, 21.421], [-5.533, 3.464, 21.417], [-10.107, 0.77, 21.432], [-8.582, 3.465, 21.43], [-11.633, 1.668, 22.937], [-10.107, 4.362, 22.931], [-14.681, 1.667, 22.942], [-13.157, 4.361, 22.944], [-2.485, 1.666, 22.933], [-0.963, 4.359, 22.945], [-5.531, 1.666, 22.921], [-4.008, 4.36, 22.925], [-8.581, 1.668, 22.926], [-7.056, 4.361, 22.92], [-11.632, 5.262, 22.934], [-10.107, 2.568, 22.931], [-14.68, 5.26, 22.945], [-13.157, 2.567, 22.944], [-2.484, 5.258, 22.936], [-0.962, 2.566, 22.942], [-5.531, 5.26, 22.921], [-4.007, 2.566, 22.926], [-8.581, 5.262, 22.925], [-7.056, 2.567, 22.918]]}, "structure_relaxed_in_r2scan": {"lattice_angstrom": [[0.0, 5.388, 0.0], [-15.24, 0.0, 0.0], [6.62, -0.238, 42.802]], "species": ["V", "V", "V", "V", "V", "V", "V", "V", "V", "V", "B", "B", "B", "B", "B", "B", "B", "B", "B", "B", "B", "B", "B", "B", "B", "B", "B", "B", "B", "B", "V", "V", "V", "V", "V", "V", "V", "V", "V", "V", "S", "S", "S", "S", "S", "S", "Zn", "Zn", "Zn", "Zn", "Zn", "S", "S", "Zn", "S", "S", "S", "S", "S", "S", "Zn", "Zn", "Zn", "Zn", "Zn", "Zn", "Zn", "Zn", "S", "S", "S", "S", "S", "S", "S", "S", "Zn", "Zn", "Zn", "Zn", "S", "S", "S", "S", "Zn", "Zn", "Zn", "Zn", "S", "S", "S", "S", "Zn", "Zn", "Zn", "Zn", "S", "S", "S", "S", "Zn", "Zn", "Zn", "Zn", "S", "S", "S", "S", "Zn", "Zn", "Zn", "Zn", "S", "S", "S", "S", "Zn", "Zn", "Zn", "Zn", "S", "S", "S", "S", "Zn", "Zn", "Zn", "Zn", "S", "S", "S", "S", "Zn", "Zn", "Zn", "Zn", "Zn", "Zn", "Zn", "Zn", "S", "S", "S", "S", "S", "S", "S", "Zn", "S", "Zn", "Zn", "Zn", "Zn", "Zn", "S", "S", "S", "S", "S", "S", "V", "V", "V", "V", "V", "V", "V", "V", "V", "V", "B", "B", "B", "B", "B", "B", "B", "B", "B", "B", "B", "B", "B", "B", "B", "B", "B", "B", "B", "B", "V", "V", "V", "V", "V", "V", "V", "V", "V", "V", "B", "B", "B", "B", "B", "B", "B", "B", "B", "B", "B", "B", "B", "B", "B", "B", "B", "B", "B", "B", "V", "V", "V", "V", "V", "V", "V", "V", "V", "V", "B", "B", "B", "B", "B", "B", "B", "B", "B", "B", "B", "B", "B", "B", "B", "B", "B", "B", "B", "B"], "cartesian_positions_angstrom": [[-12.151, 3.692, -18.462], [-10.629, 1.016, -18.44], [-13.679, 1.0, -18.44], [-9.103, 3.7, -18.422], [-6.066, 3.708, -18.411], [-4.542, 1.017, -18.428], [-3.021, 3.684, -18.424], [-15.203, 3.683, -18.426], [-1.483, 1.0, -18.425], [-7.593, 1.013, -18.409], [-13.692, 2.803, -16.964], [-3.0, 5.508, -16.961], [-6.077, 1.909, -16.931], [-9.106, 1.902, -16.932], [-12.145, 1.9, -16.931], [-15.205, 5.493, -16.941], [-1.475, 2.804, -16.927], [-10.638, 2.8, -16.925], [-13.673, 4.595, -16.926], [-10.627, 4.601, -16.903], [-1.484, 4.592, -16.909], [-15.199, 1.893, -16.913], [-3.018, 1.908, -16.901], [-12.159, 5.499, -16.898], [-7.595, 2.809, -16.879], [-4.549, 4.608, -16.873], [-4.524, 2.816, -16.873], [-9.111, 5.491, -16.85], [-6.068, 5.499, -16.84], [-7.596, 4.607, -16.831], [-12.196, 3.67, -15.64], [-10.599, 1.028, -15.572], [-6.073, 3.609, -15.556], [-4.534, 1.024, -15.538], [-13.702, 1.045, -15.55], [-9.164, 3.608, -15.535], [-2.937, 3.774, -15.538], [-1.504, 1.02, -15.479], [-7.588, 1.099, -15.436], [-15.162, 3.724, -15.44], [-3.129, 5.501, -13.985], [-15.104, 5.529, -13.988], [-1.559, 2.791, -13.942], [-13.435, 2.761, -13.94], [-5.918, 1.998, -13.846], [-9.298, 1.935, -13.813], [-11.111, 4.81, -13.591], [-7.606, 4.65, -13.563], [-9.474, 2.683, -11.441], [-5.67, 2.677, -11.415], [-13.401, 2.913, -11.403], [-11.349, 4.058, -11.438], [-3.874, 4.012, -11.413], [-1.909, 2.92, -11.265], [-7.597, 4.028, -11.381], [-0.02, 4.133, -11.26], [-13.302, 1.391, -9.608], [-1.934, 1.34, -9.539], [-9.508, 1.342, -9.568], [-5.717, 1.31, -9.548], [-3.809, 5.321, -9.552], [-11.429, 5.427, -9.522], [-7.606, 5.399, -9.479], [0.002, 5.447, -9.439], [-1.909, 2.693, -7.641], [-13.34, 2.708, -7.66], [-5.692, 2.683, -7.645], [-9.528, 2.703, -7.636], [-11.424, 4.056, -7.642], [-7.616, 4.026, -7.616], [-3.811, 4.041, -7.594], [0.004, 4.05, -7.569], [-13.326, 1.362, -5.736], [-9.526, 1.35, -5.732], [-5.718, 1.349, -5.723], [-1.904, 1.355, -5.716], [-11.435, 0.003, -5.717], [-7.616, 0.001, -5.714], [-3.805, 0.006, -5.709], [0.002, 0.015, -5.694], [-11.43, 4.041, -3.81], [-7.62, 4.041, -3.81], [-3.81, 4.041, -3.81], [0.0, 4.041, -3.81], [-9.525, 2.694, -3.81], [-5.715, 2.694, -3.81], [-1.905, 2.694, -3.81], [-13.335, 2.694, -3.81], [-9.525, 1.347, -1.905], [-5.715, 1.347, -1.905], [-1.905, 1.347, -1.905], [-13.335, 1.347, -1.905], [-7.62, 0.0, -1.905], [-3.81, 0.0, -1.905], [0.0, 0.0, -1.905], [-11.43, 0.0, -1.905], [-7.62, 4.041, 0.0], [-3.81, 4.041, 0.0], [0.0, 4.041, 0.0], [-11.43, 4.041, 0.0], [-5.715, 2.694, 0.0], [-1.905, 2.694, 0.0], [-13.335, 2.694, 0.0], [-9.525, 2.694, 0.0], [-5.715, 1.347, 1.905], [-1.905, 1.347, 1.905], [-13.335, 1.347, 1.905], [-9.525, 1.347, 1.905], [-3.81, 0.0, 1.905], [0.0, 0.0, 1.905], [-11.43, 0.0, 1.905], [-7.62, 0.0, 1.905], [-3.81, 4.041, 3.81], [0.0, 4.041, 3.81], [-11.43, 4.041, 3.81], [-7.62, 4.041, 3.81], [-1.905, 2.694, 3.81], [-13.335, 2.694, 3.81], [-9.525, 2.694, 3.81], [-5.715, 2.694, 3.81], [-1.908, 1.34, 5.71], [-13.317, 1.357, 5.729], [-9.519, 1.359, 5.74], [-5.712, 1.346, 5.728], [0.012, 0.02, 5.684], [-11.415, 0.001, 5.712], [-7.619, -0.0, 5.716], [-3.814, -0.01, 5.72], [-15.232, 4.04, 7.555], [-7.611, 4.043, 7.619], [-3.806, 4.009, 7.62], [-11.404, 4.058, 7.633], [-13.32, 2.721, 7.634], [-1.89, 2.682, 7.614], [-9.499, 2.688, 7.672], [-5.725, 2.672, 7.657], [-11.41, 5.5, 9.457], [-15.185, 5.382, 9.447], [-3.81, 5.363, 9.507], [-7.615, 5.31, 9.585], [-1.897, 1.291, 9.51], [-5.706, 1.277, 9.551], [-13.316, 1.406, 9.57], [-9.488, 1.384, 9.632], [-15.214, 4.078, 11.296], [-3.816, 3.941, 11.39], [-11.43, 4.233, 11.404], [-1.821, 2.794, 11.243], [-7.523, 3.992, 11.444], [-13.324, 2.874, 11.403], [-9.501, 2.91, 11.434], [-5.753, 2.598, 11.445], [-11.543, 5.127, 13.536], [-3.922, 4.514, 13.579], [-5.679, 1.793, 13.865], [-2.41, 1.689, 13.906], [-13.294, 2.422, 13.895], [-10.054, 2.525, 13.932], [-8.526, 5.26, 14.01], [-0.892, 4.406, 14.064], [-4.032, 0.88, 15.489], [-11.662, 3.347, 15.506], [-10.04, 0.815, 15.546], [-2.403, 3.408, 15.555], [-8.675, 3.53, 15.558], [-7.07, 0.803, 15.551], [-1.049, 0.719, 15.58], [-14.683, 3.428, 15.57], [-5.516, 3.389, 15.577], [-13.13, 0.83, 15.584], [-4.01, 4.378, 16.867], [-5.54, 5.271, 16.864], [-7.075, 2.585, 16.889], [-7.054, 4.373, 16.885], [-11.631, 5.238, 16.876], [-13.16, 4.346, 16.88], [-14.692, 1.646, 16.906], [-14.67, 5.248, 16.904], [-2.496, 5.263, 16.92], [-10.116, 4.355, 16.915], [-4.012, 2.583, 16.916], [-8.579, 1.669, 16.93], [-11.633, 1.648, 16.926], [-0.958, 2.565, 16.945], [-10.117, 2.562, 16.969], [-2.498, 1.668, 16.976], [-5.532, 1.682, 16.956], [-13.151, 2.544, 16.972], [-8.592, 5.268, 16.991], [-0.97, 4.355, 17.008], [-4.016, 0.779, 18.441], [-11.632, 3.451, 18.445], [-7.062, 0.777, 18.448], [-10.122, 0.757, 18.448], [-5.539, 3.477, 18.434], [-8.576, 3.452, 18.449], [-2.5, 3.474, 18.454], [-13.158, 0.752, 18.447], [-0.953, 0.78, 18.463], [-14.681, 3.455, 18.461], [-11.638, 1.662, 19.923], [-10.108, 4.353, 19.92], [-14.681, 1.663, 19.926], [-13.159, 4.355, 19.922], [-2.49, 1.668, 19.926], [-0.965, 4.359, 19.935], [-5.534, 1.675, 19.917], [-4.015, 4.363, 19.906], [-8.586, 1.662, 19.916], [-7.059, 4.361, 19.911], [-11.636, 5.254, 19.912], [-10.111, 2.561, 19.923], [-14.68, 5.257, 19.926], [-13.156, 2.557, 19.929], [-2.487, 5.264, 19.922], [-0.966, 2.567, 19.928], [-5.539, 5.263, 19.911], [-4.016, 2.568, 19.917], [-8.586, 5.258, 19.926], [-7.061, 2.568, 19.912], [-13.161, 0.766, 21.415], [-11.636, 3.457, 21.414], [-0.964, 0.767, 21.419], [-14.679, 3.46, 21.422], [-4.011, 0.765, 21.406], [-2.489, 3.469, 21.412], [-7.059, 0.773, 21.407], [-5.537, 3.466, 21.398], [-10.112, 0.767, 21.415], [-8.586, 3.455, 21.412], [-11.638, 1.663, 22.909], [-10.113, 4.354, 22.902], [-14.684, 1.669, 22.911], [-13.161, 4.359, 22.913], [-2.486, 1.668, 22.905], [-0.964, 4.358, 22.923], [-5.531, 1.665, 22.893], [-4.01, 4.36, 22.898], [-8.584, 1.66, 22.897], [-7.058, 4.358, 22.893], [-11.636, 5.256, 22.904], [-10.111, 2.562, 22.902], [-14.682, 5.26, 22.925], [-13.16, 2.566, 22.916], [-2.488, 5.261, 22.914], [-0.965, 2.566, 22.912], [-5.534, 5.258, 22.902], [-4.009, 2.566, 22.897], [-8.585, 5.255, 22.901], [-7.059, 2.561, 22.889]]}}, {"contact_face": "(0001)", "contact_strains_percent": [1.5, -4.8], "area_angstrom2": 82.1, "formula": "B88S59V55Zn52", "electron_barrier_eV": 1.45, "hole_barrier_eV": 1.91, "interface_energy_J_per_m2": 1.43, "rough_electron_barriers_at_the_semiconductors_upper_and_lower_faces_from_the_field_in_its_middle_eV": [1.36, 1.54], "k_mesh": [4, 4, 1], "largest_force_eV_per_angstrom": 0.092, "relaxation_settled": true, "thickest_mixed_layer_angstrom": 0.0, "contact_atoms": 143, "contact_atoms_over_3.6_angstrom_from_the_semiconductors": 82, "structure_from_the_learned_potential": {"lattice_angstrom": [[7.62, 0.0, 0.0], [0.0, 10.776, 0.0], [-1.282, -1.511, 41.16]], "species": ["V", "V", "V", "V", "V", "V", "V", "V", "V", "V", "V", "B", "B", "B", "B", "B", "B", "B", "B", "B", "B", "B", "B", "B", "B", "B", "B", "B", "B", "B", "B", "B", "B", "V", "V", "V", "V", "V", "V", "V", "V", "V", "V", "V", "S", "S", "S", "S", "S", "Zn", "Zn", "S", "Zn", "Zn", "S", "Zn", "S", "Zn", "S", "S", "S", "Zn", "Zn", "S", "S", "Zn", "Zn", "Zn", "Zn", "Zn", "Zn", "S", "S", "S", "S", "S", "S", "S", "S", "Zn", "Zn", "Zn", "Zn", "S", "S", "S", "S", "Zn", "Zn", "Zn", "Zn", "S", "S", "S", "S", "Zn", "Zn", "Zn", "Zn", "S", "S", "S", "S", "Zn", "Zn", "Zn", "Zn", "S", "S", "S", "S", "Zn", "Zn", "Zn", "Zn", "S", "S", "S", "S", "Zn", "Zn", "Zn", "Zn", "S", "S", "S", "S", "Zn", "Zn", "Zn", "Zn", "S", "S", "S", "Zn", "Zn", "Zn", "S", "Zn", "Zn", "Zn", "Zn", "S", "S", "S", "Zn", "S", "Zn", "Zn", "S", "S", "S", "S", "S", "S", "V", "V", "V", "V", "V", "V", "V", "V", "V", "V", "V", "B", "B", "B", "B", "B", "B", "B", "B", "B", "B", "B", "B", "B", "B", "B", "B", "B", "B", "B", "B", "B", "B", "V", "V", "V", "V", "V", "V", "V", "V", "V", "V", "V", "B", "B", "B", "B", "B", "B", "B", "B", "B", "B", "B", "B", "B", "B", "B", "B", "B", "B", "B", "B", "B", "B", "V", "V", "V", "V", "V", "V", "V", "V", "V", "V", "V", "B", "B", "B", "B", "B", "B", "B", "B", "B", "B", "B", "B", "B", "B", "B", "B", "B", "B", "B", "B", "B", "B"], "cartesian_positions_angstrom": [[3.63, 10.733, -18.461], [0.853, 9.75, -18.449], [2.93, 7.79, -18.447], [5.711, 8.772, -18.448], [1.55, 1.924, -18.44], [6.396, 0.933, -18.44], [4.323, 2.904, -18.434], [5.02, 5.833, -18.431], [0.168, 6.811, -18.426], [2.238, 4.861, -18.417], [7.094, 3.877, -18.416], [2.016, 0.282, -16.984], [6.182, 7.14, -16.938], [4.097, 9.102, -16.931], [5.236, 10.402, -16.925], [4.547, 7.467, -16.921], [5.935, 2.564, -16.913], [2.459, 9.422, -16.918], [3.166, 1.602, -16.907], [1.769, 6.489, -16.901], [1.083, 3.554, -16.898], [4.793, 1.266, -16.898], [0.376, 0.602, -16.901], [3.408, 6.176, -16.89], [2.718, 3.237, -16.887], [6.866, 10.068, -16.893], [3.851, 4.539, -16.877], [7.313, 8.44, -16.88], [7.568, 2.238, -16.878], [1.325, 8.125, -16.878], [5.493, 4.208, -16.859], [0.641, 5.188, -16.84], [6.633, 5.498, -16.836], [3.582, 10.72, -15.58], [1.582, 1.872, -15.521], [5.681, 8.734, -15.522], [5.044, 5.898, -15.514], [2.927, 7.78, -15.515], [0.9, 9.832, -15.515], [4.379, 2.93, -15.504], [6.346, 0.914, -15.496], [0.141, 6.858, -15.422], [2.235, 4.9, -15.408], [7.121, 3.752, -15.398], [2.044, 0.235, -13.865], [1.299, 3.415, -13.854], [5.862, 2.4, -13.775], [6.006, 7.161, -13.773], [1.839, 6.788, -13.737], [3.974, 4.675, -13.462], [4.495, 9.79, -13.455], [0.054, 9.415, -11.554], [1.854, 8.032, -11.47], [5.926, 8.009, -11.336], [3.898, 9.199, -11.37], [5.79, 2.86, -11.329], [3.79, 4.073, -11.311], [1.698, 3.071, -11.266], [7.476, 4.351, -11.31], [1.891, 1.364, -9.667], [5.743, 1.309, -9.627], [0.031, 10.695, -9.641], [3.811, 10.787, -9.614], [1.896, 6.75, -9.516], [5.719, 6.748, -9.431], [3.807, 5.462, -9.425], [7.605, 5.412, -9.334], [1.917, 2.638, -7.665], [5.724, 2.644, -7.664], [1.905, 8.121, -7.626], [5.702, 8.157, -7.588], [3.793, 9.495, -7.651], [7.625, 9.471, -7.638], [3.817, 4.006, -7.616], [0.014, 3.984, -7.538], [5.71, 6.745, -5.721], [5.712, 1.344, -5.724], [1.913, 6.746, -5.731], [1.909, 1.347, -5.723], [0.003, 0.008, -5.709], [0.004, 5.402, -5.688], [3.807, 0.007, -5.705], [3.812, 5.381, -5.713], [0.0, 9.429, -3.81], [0.0, 4.041, -3.81], [3.81, 9.429, -3.81], [3.81, 4.041, -3.81], [1.905, 2.694, -3.81], [1.905, 8.082, -3.81], [5.715, 2.694, -3.81], [5.715, 8.082, -3.81], [1.905, 1.347, -1.905], [1.905, 6.735, -1.905], [5.715, 1.347, -1.905], [5.715, 6.735, -1.905], [3.81, 5.388, -1.905], [3.81, 0.0, -1.905], [7.62, 5.388, -1.905], [7.62, 0.0, -1.905], [3.81, 4.041, 0.0], [3.81, 9.429, 0.0], [0.0, 4.041, 0.0], [0.0, 9.429, 0.0], [5.715, 8.082, 0.0], [5.715, 2.694, 0.0], [1.905, 8.082, 0.0], [1.905, 2.694, 0.0], [5.715, 6.735, 1.905], [5.715, 1.347, 1.905], [1.905, 6.735, 1.905], [1.905, 1.347, 1.905], [0.0, 0.0, 1.905], [0.0, 5.388, 1.905], [3.81, 0.0, 1.905], [3.81, 5.388, 1.905], [0.0, 9.429, 3.81], [0.0, 4.041, 3.81], [3.81, 9.429, 3.81], [3.81, 4.041, 3.81], [1.905, 2.694, 3.81], [1.905, 8.082, 3.81], [5.715, 2.694, 3.81], [5.715, 8.082, 3.81], [1.916, 1.352, 5.736], [1.899, 6.704, 5.659], [5.708, 1.351, 5.706], [5.692, 6.725, 5.734], [3.797, 5.353, 5.735], [3.82, -0.017, 5.744], [-0.015, 5.368, 5.739], [-0.006, 0.024, 5.681], [-0.002, 9.388, 7.552], [3.809, 4.028, 7.689], [7.584, 4.013, 7.668], [1.934, 8.069, 7.523], [5.688, 8.117, 7.599], [1.881, 2.726, 7.623], [3.798, 9.464, 7.716], [5.681, 2.634, 7.652], [7.433, 0.136, 9.208], [3.82, 5.609, 9.402], [0.18, 5.43, 9.49], [1.946, 6.806, 9.379], [5.843, 6.71, 9.506], [1.766, 1.308, 9.517], [3.778, 0.111, 9.619], [5.655, 1.4, 9.57], [1.314, 1.767, 11.705], [6.068, 7.159, 11.71], [0.379, 4.793, 11.994], [3.494, 10.4, 12.038], [6.76, 10.11, 12.056], [1.221, 7.998, 12.084], [3.535, 5.869, 12.075], [4.265, 2.77, 12.106], [1.674, 6.254, 13.568], [3.08, 1.364, 13.675], [7.218, 8.339, 13.701], [2.348, 9.228, 13.715], [5.115, 10.197, 13.722], [6.538, 5.315, 13.747], [0.902, 3.327, 13.759], [3.763, 4.317, 13.763], [0.219, 0.42, 13.773], [4.424, 7.18, 13.763], [5.774, 2.372, 13.774], [0.054, 6.616, 15.108], [2.122, 4.64, 15.125], [3.95, 8.887, 15.125], [2.815, 7.589, 15.126], [2.566, 3.011, 15.133], [1.875, 10.849, 15.135], [5.584, 8.578, 15.133], [4.642, 1.05, 15.143], [1.18, 7.909, 15.139], [6.042, 6.944, 15.14], [0.742, 9.558, 15.147], [1.442, 1.709, 15.149], [5.344, 3.997, 15.15], [6.972, 3.674, 15.153], [0.494, 4.979, 15.153], [6.276, 0.736, 15.16], [7.42, 2.037, 15.17], [4.897, 5.633, 15.165], [3.25, 5.954, 15.163], [3.508, 10.531, 15.171], [4.202, 2.682, 15.191], [6.726, 9.877, 15.192], [1.648, 6.282, 16.673], [2.346, 9.22, 16.679], [7.197, 8.24, 16.681], [3.04, 1.382, 16.688], [0.963, 3.343, 16.691], [4.421, 7.262, 16.686], [3.727, 4.323, 16.689], [5.113, 10.2, 16.69], [6.508, 5.308, 16.691], [0.271, 0.406, 16.697], [5.808, 2.363, 16.704], [1.433, 1.715, 18.19], [6.28, 0.734, 18.192], [3.509, 10.53, 18.187], [2.124, 4.652, 18.186], [6.974, 3.674, 18.19], [4.202, 2.694, 18.193], [2.817, 7.592, 18.181], [0.046, 6.612, 18.183], [4.895, 5.632, 18.185], [0.74, 9.55, 18.184], [5.587, 8.571, 18.182], [7.419, 2.037, 18.194], [4.646, 1.057, 18.192], [1.876, 10.852, 18.188], [0.491, 4.975, 18.187], [5.34, 3.997, 18.189], [2.568, 3.017, 18.19], [1.183, 7.914, 18.181], [6.032, 6.935, 18.182], [3.261, 5.955, 18.183], [6.725, 9.873, 18.188], [3.954, 8.893, 18.182], [0.961, 3.345, 19.714], [5.81, 2.366, 19.716], [3.039, 1.386, 19.706], [1.653, 6.282, 19.696], [6.503, 5.302, 19.71], [3.732, 4.323, 19.707], [2.346, 9.222, 19.697], [7.194, 8.241, 19.697], [4.425, 7.261, 19.701], [0.268, 0.407, 19.708], [5.116, 10.202, 19.702], [1.432, 1.717, 21.229], [6.28, 0.737, 21.227], [3.51, 10.533, 21.22], [2.126, 4.653, 21.227], [6.974, 3.674, 21.234], [4.204, 2.695, 21.232], [2.818, 7.59, 21.214], [0.046, 6.611, 21.22], [4.897, 5.63, 21.223], [0.738, 9.552, 21.213], [5.588, 8.571, 21.216], [7.417, 2.039, 21.23], [4.648, 1.059, 21.228], [1.876, 10.857, 21.221], [0.491, 4.975, 21.225], [5.342, 3.995, 21.233], [2.569, 3.018, 21.232], [1.183, 7.914, 21.214], [6.033, 6.932, 21.219], [3.263, 5.954, 21.22], [6.724, 9.875, 21.22], [3.956, 8.894, 21.213]]}, "structure_relaxed_in_r2scan": {"lattice_angstrom": [[7.62, 0.0, 0.0], [0.0, 10.776, 0.0], [-1.279, -1.511, 41.2]], "species": ["V", "V", "V", "V", "V", "V", "V", "V", "V", "V", "V", "B", "B", "B", "B", "B", "B", "B", "B", "B", "B", "B", "B", "B", "B", "B", "B", "B", "B", "B", "B", "B", "B", "V", "V", "V", "V", "V", "V", "V", "V", "V", "V", "V", "S", "S", "S", "S", "S", "Zn", "Zn", "S", "Zn", "Zn", "S", "Zn", "S", "Zn", "S", "S", "S", "Zn", "Zn", "S", "S", "Zn", "Zn", "Zn", "Zn", "Zn", "Zn", "S", "S", "S", "S", "S", "S", "S", "S", "Zn", "Zn", "Zn", "Zn", "S", "S", "S", "S", "Zn", "Zn", "Zn", "Zn", "S", "S", "S", "S", "Zn", "Zn", "Zn", "Zn", "S", "S", "S", "S", "Zn", "Zn", "Zn", "Zn", "S", "S", "S", "S", "Zn", "Zn", "Zn", "Zn", "S", "S", "S", "S", "Zn", "Zn", "Zn", "Zn", "S", "S", "S", "S", "Zn", "Zn", "Zn", "Zn", "S", "S", "S", "Zn", "Zn", "Zn", "S", "Zn", "Zn", "Zn", "Zn", "S", "S", "S", "Zn", "S", "Zn", "Zn", "S", "S", "S", "S", "S", "S", "V", "V", "V", "V", "V", "V", "V", "V", "V", "V", "V", "B", "B", "B", "B", "B", "B", "B", "B", "B", "B", "B", "B", "B", "B", "B", "B", "B", "B", "B", "B", "B", "B", "V", "V", "V", "V", "V", "V", "V", "V", "V", "V", "V", "B", "B", "B", "B", "B", "B", "B", "B", "B", "B", "B", "B", "B", "B", "B", "B", "B", "B", "B", "B", "B", "B", "V", "V", "V", "V", "V", "V", "V", "V", "V", "V", "V", "B", "B", "B", "B", "B", "B", "B", "B", "B", "B", "B", "B", "B", "B", "B", "B", "B", "B", "B", "B", "B", "B"], "cartesian_positions_angstrom": [[3.633, 10.739, -18.469], [0.849, 9.74, -18.452], [2.933, 7.795, -18.456], [5.717, 8.766, -18.455], [1.547, 1.921, -18.439], [6.408, 0.934, -18.44], [4.321, 2.897, -18.442], [5.015, 5.834, -18.435], [0.169, 6.809, -18.433], [2.242, 4.859, -18.431], [7.091, 3.872, -18.419], [2.014, 0.277, -16.988], [6.183, 7.138, -16.947], [4.1, 9.103, -16.924], [5.242, 10.396, -16.92], [4.547, 7.467, -16.909], [5.935, 2.56, -16.917], [2.462, 9.418, -16.917], [3.165, 1.597, -16.908], [1.767, 6.486, -16.916], [1.081, 3.554, -16.904], [4.793, 1.257, -16.907], [0.376, 0.599, -16.877], [3.408, 6.172, -16.874], [2.716, 3.236, -16.874], [6.869, 10.064, -16.871], [3.846, 4.535, -16.849], [7.313, 8.433, -16.874], [7.568, 2.236, -16.861], [1.323, 8.122, -16.884], [5.488, 4.203, -16.851], [0.635, 5.189, -16.84], [6.627, 5.489, -16.827], [3.58, 10.725, -15.577], [1.598, 1.876, -15.5], [5.688, 8.73, -15.509], [5.059, 5.908, -15.5], [2.902, 7.778, -15.523], [0.914, 9.817, -15.494], [4.389, 2.898, -15.508], [6.328, 0.916, -15.476], [0.143, 6.847, -15.423], [2.2, 4.896, -15.4], [7.12, 3.735, -15.374], [2.034, 0.242, -13.865], [1.302, 3.425, -13.846], [5.843, 2.393, -13.749], [6.019, 7.149, -13.763], [1.85, 6.791, -13.729], [3.975, 4.766, -13.46], [4.537, 9.83, -13.456], [0.047, 9.417, -11.567], [1.853, 8.042, -11.472], [5.928, 8.0, -11.331], [3.904, 9.207, -11.373], [5.795, 2.873, -11.302], [3.792, 4.08, -11.313], [1.703, 3.072, -11.264], [7.484, 4.359, -11.299], [1.897, 1.362, -9.665], [5.747, 1.306, -9.61], [0.037, 10.687, -9.654], [3.815, 10.785, -9.623], [1.9, 6.754, -9.507], [5.721, 6.746, -9.418], [3.808, 5.462, -9.43], [7.611, 5.414, -9.324], [1.92, 2.637, -7.67], [5.726, 2.647, -7.661], [1.908, 8.126, -7.626], [5.704, 8.164, -7.586], [3.796, 9.495, -7.646], [7.627, 9.472, -7.638], [3.819, 4.004, -7.615], [0.017, 3.982, -7.532], [5.712, 6.746, -5.719], [5.715, 1.343, -5.718], [1.914, 6.746, -5.73], [1.909, 1.347, -5.721], [0.004, 0.008, -5.717], [0.005, 5.404, -5.693], [3.808, 0.008, -5.71], [3.812, 5.381, -5.72], [0.0, 9.429, -3.81], [0.0, 4.041, -3.81], [3.81, 9.429, -3.81], [3.81, 4.041, -3.81], [1.905, 2.694, -3.81], [1.905, 8.082, -3.81], [5.715, 2.694, -3.81], [5.715, 8.082, -3.81], [1.905, 1.347, -1.905], [1.905, 6.735, -1.905], [5.715, 1.347, -1.905], [5.715, 6.735, -1.905], [3.81, 5.388, -1.905], [3.81, 0.0, -1.905], [7.62, 5.388, -1.905], [7.62, 0.0, -1.905], [3.81, 4.041, 0.0], [3.81, 9.429, 0.0], [0.0, 4.041, 0.0], [0.0, 9.429, 0.0], [5.715, 8.082, 0.0], [5.715, 2.694, 0.0], [1.905, 8.082, 0.0], [1.905, 2.694, 0.0], [5.715, 6.735, 1.905], [5.715, 1.347, 1.905], [1.905, 6.735, 1.905], [1.905, 1.347, 1.905], [0.0, 0.0, 1.905], [0.0, 5.388, 1.905], [3.81, 0.0, 1.905], [3.81, 5.388, 1.905], [0.0, 9.429, 3.81], [0.0, 4.041, 3.81], [3.81, 9.429, 3.81], [3.81, 4.041, 3.81], [1.905, 2.694, 3.81], [1.905, 8.082, 3.81], [5.715, 2.694, 3.81], [5.715, 8.082, 3.81], [1.911, 1.352, 5.732], [1.896, 6.706, 5.657], [5.706, 1.349, 5.699], [5.689, 6.726, 5.73], [3.794, 5.356, 5.737], [3.816, -0.011, 5.742], [-0.019, 5.375, 5.738], [-0.007, 0.026, 5.686], [-0.009, 9.395, 7.558], [3.802, 4.022, 7.678], [7.578, 4.01, 7.651], [1.925, 8.082, 7.517], [5.685, 8.121, 7.598], [1.873, 2.724, 7.624], [3.795, 9.464, 7.702], [5.674, 2.633, 7.649], [7.421, 0.122, 9.242], [3.817, 5.61, 9.384], [0.177, 5.428, 9.47], [1.943, 6.803, 9.356], [5.836, 6.71, 9.491], [1.75, 1.318, 9.518], [3.765, 0.12, 9.603], [5.643, 1.408, 9.561], [1.287, 1.829, 11.706], [6.032, 7.241, 11.693], [0.364, 4.796, 11.968], [3.491, 10.385, 12.028], [6.776, 10.141, 12.035], [1.221, 7.99, 12.074], [3.54, 5.89, 12.057], [4.244, 2.763, 12.104], [1.695, 6.273, 13.544], [3.104, 1.363, 13.649], [7.24, 8.354, 13.674], [2.351, 9.225, 13.692], [5.122, 10.191, 13.703], [6.556, 5.294, 13.75], [0.893, 3.34, 13.751], [3.78, 4.312, 13.746], [0.221, 0.422, 13.759], [4.43, 7.167, 13.756], [5.778, 2.38, 13.76], [0.056, 6.612, 15.092], [2.131, 4.641, 15.107], [3.956, 8.888, 15.105], [2.818, 7.596, 15.116], [2.572, 3.006, 15.107], [1.882, 10.85, 15.108], [5.588, 8.575, 15.11], [4.654, 1.05, 15.127], [1.184, 7.903, 15.148], [6.046, 6.94, 15.123], [0.75, 9.555, 15.13], [1.452, 1.708, 15.114], [5.349, 3.993, 15.145], [6.978, 3.671, 15.156], [0.503, 4.982, 15.155], [6.286, 0.735, 15.149], [7.432, 2.036, 15.161], [4.899, 5.628, 15.161], [3.256, 5.957, 15.161], [3.515, 10.533, 15.164], [4.204, 2.678, 15.202], [6.731, 9.875, 15.19], [1.653, 6.275, 16.674], [2.349, 9.214, 16.67], [7.195, 8.233, 16.675], [3.047, 1.384, 16.683], [0.973, 3.346, 16.688], [4.424, 7.274, 16.686], [3.729, 4.321, 16.685], [5.116, 10.203, 16.688], [6.508, 5.307, 16.688], [0.281, 0.399, 16.692], [5.82, 2.357, 16.695], [1.438, 1.713, 18.195], [6.287, 0.732, 18.196], [3.515, 10.532, 18.198], [2.131, 4.649, 18.194], [6.98, 3.674, 18.201], [4.208, 2.692, 18.206], [2.822, 7.594, 18.189], [0.051, 6.611, 18.188], [4.898, 5.631, 18.196], [0.742, 9.548, 18.192], [5.592, 8.571, 18.189], [7.423, 2.035, 18.203], [4.65, 1.053, 18.191], [1.878, 10.846, 18.196], [0.495, 4.97, 18.197], [5.343, 3.995, 18.196], [2.573, 3.012, 18.198], [1.185, 7.911, 18.186], [6.034, 6.93, 18.189], [3.264, 5.954, 18.192], [6.729, 9.869, 18.193], [3.957, 8.892, 18.187], [0.968, 3.346, 19.729], [5.817, 2.365, 19.727], [3.038, 1.38, 19.716], [1.657, 6.279, 19.708], [6.507, 5.301, 19.72], [3.737, 4.32, 19.724], [2.352, 9.225, 19.708], [7.197, 8.236, 19.712], [4.428, 7.261, 19.711], [0.273, 0.406, 19.72], [5.12, 10.2, 19.718], [1.437, 1.716, 21.248], [6.284, 0.735, 21.253], [3.515, 10.533, 21.242], [2.132, 4.654, 21.246], [6.979, 3.674, 21.26], [4.208, 2.693, 21.253], [2.822, 7.59, 21.238], [0.05, 6.61, 21.238], [4.899, 5.629, 21.238], [0.743, 9.55, 21.235], [5.593, 8.57, 21.238], [7.419, 2.035, 21.248], [4.65, 1.055, 21.246], [1.878, 10.853, 21.244], [0.494, 4.971, 21.244], [5.343, 3.991, 21.26], [2.573, 3.014, 21.256], [1.184, 7.91, 21.237], [6.034, 6.927, 21.24], [3.266, 5.951, 21.242], [6.728, 9.871, 21.243], [3.957, 8.89, 21.235]]}}], "notes_on_the_results": {"notes": ["in cells 1 and 2 the two interfaces together are rich in the semiconductor's anions, as the search could choose among a face's endings and add atoms; a real contact with fewer to draw on could have another barrier", "the chemical potentials given are in the middle of the range that the two crystals allow; the search could add or remove atoms at those, as if from a reservoir, and the interface energy includes what that gained; had the two crystals been their only source, with pure elements left over, the same cells would give about 3.2 J/m², or less if those elements reacted in turn", "the calculated gap is 0.2 to 0.4 eV narrower than the measured one"]}, "run_times": ["structure search with the learned potential PET-MAD, 8 runs (183 to 264 atoms): 683 to 1,525 s each on 16 vCPUs (AMD EPYC, Intel Xeon).", "r²SCAN relaxation in our DFT code (250 atoms): 275 s on 60 vCPUs (AMD EPYC).", "r²SCAN single point in our DFT code (250 atoms): 490 s on 60 vCPUs (AMD EPYC).", "r²SCAN relaxation in our DFT code (254 atoms): 258 s on 16 vCPUs (AMD EPYC).", "r²SCAN single point in our DFT code (254 atoms): 259 s on 60 vCPUs (AMD EPYC)."]}